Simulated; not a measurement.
{"step": "CH3CHCH2* → CH2CHCH2* + H*", "face": "Rh(211)", "about": "Part of a network of reactions for the thermal atomic layer deposition of Rh on itself. The slab was cut from the crystal at rev-vdW-DF2's lattice (a = 3.811 Å), and is 8.4 Å thick, with its lowest 50% of atoms held. It has (111) terraces three atoms wide, between (100) steps. In rev-vdW-DF2's tests of this slab with Cl, CO and an adatom, a finer k-mesh than the energies' moved an energy of adsorption by up to 0.02 eV (1.3%), a wider cell (where the site was the same) by 0.006 eV (0.4%), and more held layers by 0.03 eV (1.7%), where the percentages are of those energies' mean size. The clean slab has no moment in rev-vdW-DF2, but r²SCAN+rVV10 has a magnetic state that is 2 meV an atom lower, which isn't used.", "method": "Plane-wave PAW DFT in our DFT code. rev-vdW-DF2 made the structures and vibrations, from starts that learned potentials proposed, and r²SCAN+rVV10, optB88-vdW and RPBE are single points on those structures. optB88-vdW is close kin to rev-vdW-DF2, so their agreement shows little, and RPBE has no dispersion, so it binds large fragments too weakly. A star marks what is adsorbed. Each fragment is alone in its cell on a clean face, where a film that grows is crowded and rough. Energies are electronic, with no zero-point energy unless they say so. The slab is Rh72, with its lowest 36 atoms held, in a cell of 1.07 nm² by 25 Å, with a dipole correction. Its k-mesh is 2×2 shifted for structures and 3×3 for energies, which are extrapolated from a Gaussian smearing of 0.2 eV. Each energy had a search for lower electronic states. rev-vdW-DF2's also tested for a magnet, and the other methods have spin only where it found one. Wavenumbers are with the slab held still, so by the reduced mass the stretch of a bond to one of its atoms is too low, by up to about half where that atom is much the lighter. Reactants and products are each at their lowest found, and apart, from runs that aren't among those timed here. Free molecules and solids were relaxed in rev-vdW-DF2 too, in cells and meshes of their own, and each method has one cutoff for them and the slab. Atoms count as bonded within 1.22 times the sum of their covalent radii plus 0.1 Å, and hollows of different stacking aren't told apart.", "search": "The learned potential PET-MAD began 18 scans and 40 guesses with the bonds half made, and refined the lowest, which it also tried at 24 other places. Another learned potential climbed from 32 copies of the lowest tops. DFT tried 3 of the lowest paths, and a lower one may exist. Moves between sites and conformers are taken to be faster than the step. One calculator jumped between all these structures, which is the likely cause of any warning on its trajectory's energy.", "known_errors": ["Against 15 barriers of small molecules on Ru, Rh, Ir and NiAl, derived from measurements (three are those of functionals that match molecular beams, one of them RPBE), the mean absolute error was 0.41 eV (46% of the mean size) in rev-vdW-DF2, 0.50 (55%) in r²SCAN+rVV10, 0.35 (39%) in optB88-vdW and 0.16 (18%) in RPBE. On average rev-vdW-DF2 put the 7 from the gas 0.56 eV (77%) too low, the 5 splittings on the surface 0.29 eV (31%) too low and the 3 recombinations 0.28 eV (22%) too high. In rev-vdW-DF2, 29 differences between them of over 0.2 eV (0.87 on average) were 58% off, and 86% had the right sign. So rev-vdW-DF2 missed our pass mark (0.2 eV and 25%, with differences under 50% off and 85% right in sign). RPBE met it. Trends between faces are barely tested. No measured case had a halogen, a precursor or a large ligand, or was on Mo or a silicide.", "A random 162 steps were searched again on PET-MAD alone, about three times as hard and from another seed. In rev-vdW-DF2 its top was over 0.1 eV lower (about 14% of a typical barrier) in 24, and that much higher in 11. Only 10 of the lower ones were converged saddles that lead to the products, and those were at most 0.5 eV lower.", "As a test of the program alone, VASP made r²SCAN+rVV10 single points on the same structures for 1099 steps of smaller fragments without spin. Its barriers differed from our DFT code's by a mean 0.004 eV (0.6% of their mean size), and by at most 0.03."], "outcome": "The top is a saddle that was converged on DFT's forces, with a negative curvature along its mode. DFT relaxations from its two sides gave the structures before and after it. Those could stop at 0.05 eV/Å, so either may be a shelf and no true minimum.", "top_above_the_reactants_eV": {"rev-vdW-DF2": 0.17, "r²SCAN+rVV10": 0.15, "optB88-vdW": 0.23, "RPBE": 0.23, "range": "0.08 eV, 41% of their mean size (0.08 eV without RPBE)"}, "top_above_the_free_molecule_eV": {"rev-vdW-DF2": -1.51, "r²SCAN+rVV10": -1.8, "optB88-vdW": -1.41, "RPBE": -0.53, "range": "1.27 eV, 97% of their mean size (0.39 eV without RPBE)", "signs": "agree"}, "reaction_energy_eV": {"rev-vdW-DF2": -0.47, "r²SCAN+rVV10": -0.54, "optB88-vdW": -0.43, "RPBE": -0.37, "range": "0.17 eV, 38% of their mean size (0.11 eV without RPBE)", "signs": "agree"}, "rates": {"about": "By transition-state theory, at kT/h over the highest in free energy of the top and the two sides, with no tunnelling, diffusion or count of equivalent paths. Where two fragments meet, a constant is per site, and is to be multiplied by both coverages. The adsorbate's atoms vibrate harmonically on a rigid slab, with imaginary modes and those under 50 cm⁻¹ raised to that, which understates the entropy of what is loosely bound.", "°C": [200, 300, 400], "forward": {"rev-vdW-DF2_zero_point_change_to_the_top_eV": -0.11, "rev-vdW-DF2_prefactor_over_the_top_at_300_°C_per_s": "3.6e+12", "log10_rate_constant_per_s": {"rev-vdW-DF2": [12.0, 12.1, 12.2], "r²SCAN+rVV10": [12.1, 12.2, 12.3], "optB88-vdW": [11.3, 11.6, 11.7], "RPBE": [11.2, 11.5, 11.7], "range": [0.9, 0.7, 0.6], "range_without_RPBE": [0.8, 0.6, 0.6]}}, "backward": {"rev-vdW-DF2_zero_point_change_to_the_top_eV": 0.0, "rev-vdW-DF2_prefactor_over_the_top_at_300_°C_per_s": "4.1e+12", "log10_rate_constant_per_s": {"rev-vdW-DF2": [5.9, 7.1, 7.9], "r²SCAN+rVV10": [5.3, 6.6, 7.5], "optB88-vdW": [5.6, 6.8, 7.7], "RPBE": [6.2, 7.4, 8.2], "range": [0.9, 0.8, 0.7], "range_without_RPBE": [0.6, 0.5, 0.4]}}, "from_the_gas": {"about": "Of an ideal gas that is trapped at every collision, and then either leaves or takes this step, on 15 sites a nm².", "collisions_per_site_and_s_at_10_Pa": [12000.0, 11000.0, 10000.0], "log10_chance_per_collision": {"rev-vdW-DF2": [0.0, 0.0, 0.0], "r²SCAN+rVV10": [0.0, 0.0, 0.0], "optB88-vdW": [0.0, 0.0, 0.0], "RPBE": [0.0, -0.1, -0.3], "range": [0.0, 0.1, 0.3], "range_without_RPBE": [0.0, 0.0, 0.0]}}}, "in_rev-vdW-DF2": {"apart": {"CH3CHCH2*": "C to 2 Rh; C to 1 Rh", "CH2CHCH2*": "C to 1 Rh (×2); C to 2 Rh", "H*": "H to 2 Rh"}, "along_the_path": {"before": {"eV_against_the_top_on_the_structures_mesh": -0.01, "parting_C6–H8_Å": 1.23, "bonded": "C to 1 Rh (×3); H to 1 Rh"}, "top": {"eV_against_the_top_on_the_structures_mesh": 0.0, "parting_C6–H8_Å": 1.38, "bonded": "C to 1 Rh (×3); H to 1 Rh"}, "after": {"eV_against_the_top_on_the_structures_mesh": -0.47, "parting_C6–H8_Å": 2.42, "bonded": "C to 1 Rh (×3); H to 2 Rh"}}, "at_the_top": {"bonds_to_the_slab_Å": {"C1–Rh(s)": [2.09], "C4–Rh(s)": [2.22], "C6–Rh(s)": [2.24], "H8–Rh(s)": [1.74]}, "own_bonds_Å": {"C1–H2": 1.1, "C1–H3": 1.1, "C1–C4": 1.45, "C4–H5": 1.09, "C4–C6": 1.46, "C6–H7": 1.1, "C6–H8": 1.38, "C6–H9": 1.1}, "bader_charge_e": -0.04, "bader_charges_e": {"C1": -0.11, "H2": 0.04, "H3": 0.04, "C4": -0.08, "H5": 0.04, "C6": -0.09, "H7": 0.06, "H8": -0.01, "H9": 0.06}, "work_function_eV": {"clean": 5.15, "with_it": 4.46}, "d_band_centre_of_the_bonded_atoms_when_clean_eV": -1.59, "largest_move_of_a_slab_atom_Å": 0.13, "wavenumbers_cm-1": "503i 61 99 107 325 384 398 450 587 655 876 881 928 941 1066 1117 1171 1189 1353 1413 1423 1560 2964 2984 3035 3051 3065", "structure_Å": "C1 0.00 0.00 1.96; H2 0.32 -0.88 2.54; H3 0.73 0.82 1.95; C4 -1.39 0.37 2.09; H5 -2.06 -0.39 2.49; C6 -1.86 1.75 2.18; H7 -1.09 2.53 2.19; H8 -2.70 2.24 1.21; H9 -2.64 1.91 2.94; Rh(s) -0.16 -0.79 0.03; Rh(s) -2.21 0.97 0.12"}}, "notes": ["No barrier was sought between the gas and its adsorbed state."], "run_times": ["a search for a fragment's poses with the learned potential PET-MAD (81 atoms): 512 s on 16 vCPUs (Intel Xeon).", "a search for a step's saddles with the learned potential PET-MAD (81 atoms): 1,187 s on 16 vCPUs (AMD EPYC).", "rev-vdW-DF2 search for a saddle and its ends in our DFT code, with the learned potential PET-MAD choosing the steps, 2 runs (81 atoms): 328 to 717 s each on 16 vCPUs (AMD EPYC).", "rev-vdW-DF2 relaxation of a slab in our DFT code (72 atoms): 34 s on 16 vCPUs (AMD EPYC).", "rev-vdW-DF2 single point on a slab in our DFT code, with a search for lower electronic states, 3 runs (72 to 81 atoms): 25 to 364 s each on 16 vCPUs (AMD EPYC).", "r²SCAN+rVV10 single point on a slab in our DFT code, with a search for lower electronic states, 2 runs (72 to 81 atoms): 122 to 217 s each on 16 vCPUs (AMD EPYC).", "optB88-vdW single point on a slab in our DFT code, with a search for lower electronic states, 2 runs (72 to 81 atoms): 38 to 75 s each on 16 vCPUs (AMD EPYC).", "RPBE single point on a slab in our DFT code, with a search for lower electronic states, 2 runs (72 to 81 atoms): 29 to 109 s each on 16 vCPUs (AMD EPYC, Intel Xeon).", "searches for saddles and their ends with a learned potential, and not DFT (81 atoms): 21 s on one shared H100.", "rev-vdW-DF2 force constants of an adsorbate by finite differences in our DFT code, 2 runs (81 atoms): 587 to 977 s each on 16 vCPUs (AMD EPYC, Intel Xeon)."]}